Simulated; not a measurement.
{"formula": "Sc6PtAs2", "space_group": "P-62m", "property": "optical response and colour of a metal", "method": {"name": "r²SCAN", "program": "dft", "known_error": "In our tests on 21 metals, its reflectance near 633 nm missed the measured one by 4 percentage points in the median, but by 19 to 28 in copper, TiN and AuAl₂, and in an earlier test by 38 in VN."}, "notes": ["The spectrum is that of independent particles, without local fields or spin–orbit coupling. The free electrons' damping isn't calculated, but taken as 0.1 eV. The transitions between bands are smeared by 0.1 eV, and their lifetimes, which would smooth peaks and dips, are left out.", "A reflectance is a flat surface's at normal incidence, and the colour is that of its mirror reflection in daylight. They and ε are means over polarisations. The film is free-standing and has that mean ε, and the sunlight is AM1.5G. The sphere is far smaller than the wavelength, and a value for a range is a mean over photon energy. The dip is the lowest clear local minimum from 390 to 750 nm, and its place is only rough.", "These are the figures of the magnetic order that is given, and can change much with that order. The plasma energy and colour can be far off if the moments are false.", "The lowest plasmon is taken as the first energy at which ε₁ rises through zero with an ε₂ under 2, or under 5 if that zero is sharp. The strongest peak of energy loss can lie far higher. Over 8 eV ε₁ often grazes zero, so the plasmon can be many eV wide, and another zero could have counted. Its energy hasn't been tested against measurement.", "The remaining notes are on the crystal's structure and ground state.", "r²SCAN can give a metal moments that are too large, or that the real one lacks, and can choose the wrong order."], "structure": {"cell": {"a": 7.404, "c": 3.874}, "sites": [["Sc", "3f", 0.409, 0, 0], ["Sc", "3g", 0.7472, 0, 0.5], ["Pt", "1a", 0, 0, 0], ["As", "2d", "1/3", "2/3", 0.5]], "relaxed_in": "r²SCAN", "starting_structure": "a calculated one from the Alexandria database"}, "values": {"unscreened_plasma_energy_of_free_electrons_eV": 2.17, "least_unscreened_plasma_energy_over_polarisations_eV": 1.42, "polarisation_of_plasmon_and_onset": "along c", "lowest_plasmon_eV": 15.0, "interband_onset_eV": null, "reflectance_percent": {"450 nm": 34, "550 nm": 37, "633 nm": 51, "650 nm": 52}, "permittivity_at_633_nm": {"ε1": -2.2, "ε2": 13}, "dip_in_reflectance": {"wavelength_nm": 450, "reflectance_percent": 34}, "interband_ε2": {"0.5 eV": 37, "0.75 eV": 26, "1 eV": 27, "1.25 eV": 24, "1.5 eV": 27, "2 eV": 12, "3 eV": 9.0, "5 eV": 9.0}, "plasmonic_quality_−ε1/ε2_at_633_nm": 0.17, "colour_CIELAB": {"L*": 70, "a*": 9, "b*": 8, "C*": 12}, "sunlight_absorbed_by_an_opaque_piece_percent": 51, "daylight_through_a_10_nm_film_percent": 41, "width_of_hyperbolic_range_eV": 0.0, "absorption_of_a_small_sphere_in_water_um2_per_um3": {"400 to 700 nm": 19, "700 to 1350 nm": 5.2}, "mean_interband_ε2_from_800_to_2500_nm": 27}, "ground_state": {"method": "r²SCAN", "program": "dft", "energy_above_hull_meV_per_atom": 31, "magnetic_order": "ferromagnetic"}, "notes_on_the_results": {"notes": ["The free electrons' plasma energy is 2.17 eV (1.4 across c and 3.2 along c). The plasmon is given for light polarised along c, where the crystal conducts best. That polarisation's ε₁ first rises through zero at 0.82 eV, but with an ε₂ of 25 that is too damped to count as a plasmon. The lowest zero that is sharp, or has little loss, is the plasmon at 15.00 eV.", "Up to 8 eV, the mean ε₂ of the transitions between bands has a local peak of 12 at 4.3 eV. For light polarised along c, the ε₂ of the transitions between bands is already over 1 at 0.3 eV, the lowest energy that is looked at, so no onset is given. A clear window, in which it stays under 1 just above the plasmon, is looked for only where the plasmon lies under 5 eV.", "At 633 nm, depending on the polarisation, it reflects 52% across c and 49% along c, a contrast of 2 points by the unrounded values.", "Between 0.5 and 5 eV, a small sphere of it in water absorbs with its most prominent peak at 2.15 eV, where its cross-section for each volume is 22 μm² per μm³ and ε is −0.34 + 6.2i. By 5 eV that cross-section has risen further, to 57. The sphere's plasmon needs ε₁ near −3.5 and a small ε₂.", "From 0.3 eV, the lowest energy that is looked at, to 0.82 eV, ε₁ is negative for one polarisation and positive for another, and that is the widest of several such stretches. But to count as hyperbolic it has to be larger in size than ε₂ in both, and no such range is 0.05 eV wide. Within that stretch it comes nearest at 0.33 eV, where ε is 22 + 30i across c and −48 + 61i along c."]}, "run_times": {"this_property": ["r²SCAN single point with independent-particle optics (9 atoms, 624 k-points, 150 bands, k·p interpolation between the k-points, spin-polarised): 4.0 min on 4 vCPUs (AMD EPYC)."]}}